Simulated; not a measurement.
{"formula": "CoTa2O6", "space_group": "P321", "property": "magnetic ground state among collinear orders", "method": {"name": "r²SCAN+U (U = 2.3 eV on Co)", "program": "dft", "known_error": "On oxides and halides with a U in our tests, it told rightly whether a magnet has a net moment or is an antiferromagnet in 158 of 184, missed measured ordered moments by 0.3 μB on average, and gave an order to 10 of 11 that really have none. Its competing phases and elements may have used any of our builds. Put on one zero, their energies agreed within 0.13 meV per atom in nine of ten, but about one magnetic run in fifty ended in another state."}, "notes": ["The moments are spins alone, and a site's is that within a sphere whose radius is about 0.4 of its atom's shortest bond.", "A label such as Co1 counts that element's sites, in the structure's order.", "The values with spin–orbit coupling rest on a further run, with no atom moved and the spins started along c. All the others leave it out.", "In our tests on oxides, the gap in r²SCAN with a U missed measured ones by 0.5 eV on average, and was about as often too wide as too narrow."], "caution": "Some of these results are doubtful; see the notes after them.", "values": {"magnetic_order": "ferrimagnetic", "kind_of_order_is_decided_in_this_method": false, "net_moment_μB_per_formula_unit": 1.0, "magnetisation_T": 0.12, "site_moments_μB": {"Co1": 2.6, "Co2": [2.61, -2.61], "O3": [0.03, -0.03]}, "with_spin_orbit": {"sizes_of_spin_moments_μB": {"Co": 2.6}, "net_spin_moment_μB_per_formula_unit": 1.0}, "without_it_on_the_same_k_points": {"sizes_of_spin_moments_μB": {"Co": 2.6}, "net_spin_moment_μB_per_formula_unit": 1.0}, "list_of_orders": [{"order": "spins opposed in all of the Co1–Co1 pairs at 4.56 Å, none of the Co2–Co2 pairs at 5.03 Å and half of the Co1–Co2 pairs at 5.51 Å", "energy_meV_per_magnetic_atom": -0.9}, {"order": "spins opposed in all of the Co1–Co1 pairs at 4.56 Å, 1/3 of the Co2–Co2 pairs at 5.03 Å and 1/3 of the Co1–Co2 pairs at 5.51 Å", "energy_meV_per_magnetic_atom": -0.9}, {"order": "spins opposed in all of the Co1–Co1 pairs at 4.56 Å, 1/3 of the Co2–Co2 pairs at 5.03 Å and 2/3 of the Co1–Co2 pairs at 5.51 Å", "energy_meV_per_magnetic_atom": -0.8}, {"order": "the ground state's order (spins opposed in none of the Co1–Co1 pairs at 4.56 Å, all of the Co2–Co2 pairs at 5.03 Å and half of the Co1–Co2 pairs at 5.51 Å)", "energy_meV_per_magnetic_atom": -0.7}, {"order": "parallel spins", "energy_meV_per_magnetic_atom": 0}]}, "structure": {"cell": {"a": 8.715, "c": 4.56}, "sites": [["Co", "1a", 0, 0, 0], ["Co", "2d", "1/3", "2/3", 0.4943], ["Ta", "3e", 0.6394, 0, 0], ["Ta", "3f", 0.3054, 0, 0.5], ["O", "6g", 0.0992, 0.542, 0.7387], ["O", "6g", 0.1127, 0.8791, 0.7635], ["O", "6g", 0.2102, 0.7804, 0.2568]], "relaxed_in": "r²SCAN+U (U = 2.3 eV on Co)", "starting_structure": "a calculated one from the Alexandria database"}, "ground_state": {"method": "r²SCAN+U", "program": "dft", "energy_above_hull_meV_per_atom": 12}, "notes_on_the_results": {"notes": ["By their coarse meshes of k-points, the list's energies can be several meV off.", "The lowest orders that were compared lie within 1 meV per magnetic atom of each other, so in this method the crystal would order only below about 10 K, if at all, unless other pairs of spins couple more strongly.", "The crystal lies 12 meV per atom above another structure of this formula, one from the Materials Project in space group P4_2/mnm.", "The magnetic order is undecided, since the lowest states are too close to rank with confidence. One of them has opposed spins and no net moment, and the values are for another. Spins are parallel out to 4.56 Å, and opposed in all of the Co2–Co2 pairs at 5.03 Å and in half of the Co1–Co2 pairs at 5.51 Å.", "No state is clearly lower than this one, of those found from 11 collinear starts. The list's distances and energies, per Co, are from rougher runs with fewer k-points, on the structure relaxed from parallel spins. With the full k-points, and relaxed only where that promised a gain, this state lies 0.7 meV per Co below parallel spins. Relaxing this order promised next to no gain, so its structure is the one to which the parallel start relaxed. In the rougher runs, an opposed order at −0.7 meV per Co has a gap in r²SCAN+U that is 0.13 eV wider than parallel spins'. The list leaves out further states, from −0.7 up.", "The electrons with a U may settle in several states, and this is the lowest that a search found in this cell."]}}